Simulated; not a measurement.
{"formula": "V5Si3", "space_group": "I4/mcm", "property": "lattice thermal conductivity", "of": {"temperature_K": 600}, "method": {"name": "the phonons' Boltzmann equation with three-phonon, four-phonon and isotope scattering but none by electrons, and wave-like tunnelling between branches, on forces from r²SCAN", "program": "The DFT code, phono3py 4.13 and FourPhonon 1.3, with our own scripts for the force constants", "known_error": "In our test on six metals, against the lattice's part in published calculations that have the electrons' scattering, three came within 15% and three were about 2 to 4 times too high, and four carbides and nitrides that we checked for their high values were 4 to 9 times too high."}, "notes": ["The conductivity is a mean over directions, for the perfect lattice as it is at 0 K, whether or not that survives to this temperature.", "The force constants were fitted to the forces in 68 randomly displaced supercells, without the long-range forces of Born charges, which need a gap.", "In r²SCAN the crystal has no gap, or one of under 0.1 eV. Heat that electrons carry, which is most of a good metal's, is left out, and so is their scattering of phonons. In our test, InAs, InSb and black phosphorus, whose calculated gaps are under 0.1 eV, came within 13% of their measured conductivities. Cu, TiC and θ-TaN came within 15% of the lattice's part in published calculations that have that scattering, but W was 4 times as high. Al was about 2 to 3.5 times as high as published even without it.", "The strongest bonds set the cubic forces' share, which says little of a loosely held atom.", "The carriers' medians are weighted by the heat that each mode carries, and that of the free path needn't be the product of the other two. These medians follow whichever modes still carry the heat, so more scattering can raise them.", "Branches are counted from the lowest at each wavevector.", "The phonons' mesh has 450 wavevectors, and a listed mode's share of the heat is that of all its equivalent wavevectors together. The modes nearest Γ also stand for the longer waves that the mesh misses, so their shares, and those of the lowest frequencies, depend on the mesh.", "Tunnelling between branches is in the conductivity, and is left out of the shares of the heat and of the medians. Tunnelling isn't calculated again for any figure in grains, with one isotope or without four-phonon scattering.", "The grains' walls are taken to scatter every phonon.", "The heat capacity and the diffusivity too are the vibrations' alone.", "The supercells' electrons are smeared by 0.2 eV, which weakens any anomaly that comes from the Fermi surface.", "Wavevectors q are in the reciprocal axes of the conventional cell."], "structure": {"cell": {"a": 9.35, "c": 4.697}, "sites": [["V", "4b", 0, 0.5, 0.25], ["V", "16k", 0.0745, 0.2246, 0], ["Si", "4a", 0, 0, 0.25], ["Si", "8h", 0.1659, 0.6659, 0]], "relaxed_in": "r²SCAN", "starting_structure": "a measured one from the Crystallography Open Database"}, "values": {"conductivity_W_per_m_K": 7.9, "conductivity_by_axis_W_per_m_K": {"a": 7.8, "b": 7.8, "c": 8.2}, "isotopically_pure_conductivity_W_per_m_K": 8.0, "conductivity_in_100_nm_grains_W_per_m_K": 6.2, "lattice_thermal_diffusivity_mm2_per_s": 2.6, "isochoric_heat_capacity_MJ_per_m3_K": 3.09, "heat_carriers": {"median_free_path_nm": 18, "median_speed_km_per_s": 4.2, "median_lifetime_ps": 4.2, "percent_of_heat_capacity_that_carries_half_the_heat": 1.4}, "frequency_below_which_heat_is_carried_cm-1": {"50%": 123, "90%": 275}, "percent_of_heat_by_frequency_cm-1": {"0 to 50": 7, "50 to 100": 31, "100 to 150": 24, "150 to 200": 15, "200 to 250": 10, "250 to 300": 3, "300 to 350": 2, "350 to 400": 4, "over 400": 4}, "percent_of_heat_by_branch": {"1": 14, "2": 22, "3": 20, "4": 5, "5": 4, "6": 2, "7 to 48": 32}, "modes_that_carry_the_most_heat": [{"branch": 3, "at": "q = (1/5, 0, 0)", "equivalent_wavevectors": 4, "frequency_cm-1": 62, "speed_km_per_s": 8.5, "lifetime_ps": 23, "percent_of_heat": 7.3}, {"branch": 2, "at": "q = (1/5, 0, 0)", "equivalent_wavevectors": 4, "frequency_cm-1": 35, "speed_km_per_s": 4.9, "lifetime_ps": 29, "percent_of_heat": 3.0}, {"branch": 3, "at": "q = (1/5, 0, 1/9)", "equivalent_wavevectors": 8, "frequency_cm-1": 84, "speed_km_per_s": 7.6, "lifetime_ps": 6.2, "percent_of_heat": 2.8}, {"branch": 3, "at": "q = (1/5, 1/5, 0)", "equivalent_wavevectors": 4, "frequency_cm-1": 85, "speed_km_per_s": 8.1, "lifetime_ps": 11, "percent_of_heat": 2.7}, {"branch": 2, "at": "q = (1/5, 0, 1/9)", "equivalent_wavevectors": 8, "frequency_cm-1": 55, "speed_km_per_s": 5.0, "lifetime_ps": 13, "percent_of_heat": 2.5}, {"branch": 3, "at": "q = (1/5, 1/5, 1/9)", "equivalent_wavevectors": 8, "frequency_cm-1": 101, "speed_km_per_s": 7.4, "lifetime_ps": 6.0, "percent_of_heat": 2.3}, {"branch": 2, "at": "q = (1/5, 1/5, 0)", "equivalent_wavevectors": 4, "frequency_cm-1": 53, "speed_km_per_s": 5.2, "lifetime_ps": 18, "percent_of_heat": 1.8}, {"branch": 4, "at": "q = (2/5, 1/5, 0)", "equivalent_wavevectors": 8, "frequency_cm-1": 131, "speed_km_per_s": 7.0, "lifetime_ps": 6.1, "percent_of_heat": 1.8}], "heat_capacity_weighted_anharmonic_linewidth_percent_of_frequency": 1.2, "cubic_forces_at_classical_thermal_displacements_percent_of_harmonic": 18, "four_phonon_percent_of_heat_carrying_phonons_scattering": 8, "tunnelling_percent_of_conductivity": 7}, "ground_state": {"method": "r²SCAN", "program": "dft", "energy_above_hull_meV_per_atom": 0, "magnetic_order": "none"}, "notes_on_the_results": {"notes": ["The conductivity would be 9% higher without four-phonon scattering, and 1% higher in the relaxation-time approximation.", "Our own correction for the longest sound waves, which phono3py's mesh samples poorly, gives 11% of the conductivity.", "A separate calculation of its harmonic spectrum, by frozen waves, found no imaginary mode at its own wavevectors."]}, "run_times": {"this_property": ["Drawing of randomly displaced supercells: 2 s on 4 vCPUs (AMD EPYC).", "r²SCAN single point, 72 runs: from 23 s (48 atoms, 3×3×3 k-mesh) to 9.6 min (80 atoms, 4×4×4 k-mesh) on 16 vCPUs, summing to 2.1 h.", "phono3py and FourPhonon, phonon Boltzmann transport with three-phonon scattering and randomly sampled four-phonon processes, after a fit of force constants to given forces (16 atoms, 450 three-phonon q-points): 2.6 min on 16 vCPUs (AMD EPYC).", "Together these used 34 vCPU-hours."]}}